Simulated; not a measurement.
{"formula": "CaLa2Pd", "space_group": "Cmcm", "property": "relaxed structure and formation energy", "method": {"name": "r²SCAN", "program": "dft", "known_error": "On alloys and other crystals with few anions or none in our tests, it missed measured formation enthalpies by 0.05 eV per atom and volumes by 1.5% on average. Its competing phases and elements may have used any of our builds. Put on one zero, their energies agreed within 0.13 meV per atom in nine of ten, but about one magnetic run in fifty ended in another state."}, "notes": ["The hull is built from a list of measured and predicted phases of these elements, in the same method. Most of those were relaxed by a learned potential and then loosely by DFT, which in a few left the potential's cell as it was.", "In our tests the cohesive energies of 22 transition metals missed by 0.4 eV per atom on average, and a compound carries its elements' errors in proportion.", "The states at the Fermi level are averaged over about 0.1 eV.", "The formation energy is relative to fcc Ca, double hcp La and fcc Pd (ferromagnetic in r²SCAN, unlike the real metal; the moments lower that metal by about 10 meV per Pd atom).", "Our list of phases has no other structure of this formula, so none was compared.", "r²SCAN can give a metal moments that are too large, or that the real one lacks, and can choose the wrong order."], "caution": "Some of these results are doubtful; see the notes after them.", "values": {"formation_energy_eV_per_atom": -0.387, "energy_above_hull_meV_per_atom": 55, "cohesive_energy_eV_per_atom": 3.9, "band_gap_eV": 0.0, "states_at_fermi_level_per_eV_per_atom": 0.89, "unenhanced_sommerfeld_coefficient_mJ_per_K2_per_mol_of_atoms": 2.1, "density_g_per_cm3": 5.42, "volume_Å3_per_atom": 32.53, "magnetic_order": "ferromagnetic", "kind_of_order_is_decided_in_this_method": false, "net_moment_μB_per_formula_unit": 0.79, "dimensions_of_bonding": 3, "is_polar": false, "nearest_neighbours_Å": {"La–Pd": 2.98, "Ca–Pd": 3.14}, "neighbours": {"Ca": "3 Pd (2 at 3.14 and 1 at 3.97 Å, the nearest two 80° apart), 10 La (4 at 3.84, 4 at 3.96 and 2 at 3.99 Å) and 2 Ca at 4.06 Å", "La": "3 Pd (2 at 2.98 and 1 at 3.56 Å, the nearest two 86° apart), 4 La (2 at 3.66, 1 at 3.74 and 1 at 3.83 Å) and 5 Ca (2 at 3.84, 2 at 3.96 and 1 at 3.99 Å)", "Pd": "6 La (4 at 2.98 and 2 at 3.56 Å) and 3 Ca (2 at 3.14 and 1 at 3.97 Å)"}, "lowest_mixture_of_other_formulas": [{"formula": "La7Pd3", "space_group": "P6_3mc", "share_of_atoms": 0.714, "formation_energy_eV_per_atom": -0.534, "structure_is_from": "the Materials Project"}, {"formula": "Ca5Pd", "space_group": "Pnma", "share_of_atoms": 0.214, "formation_energy_eV_per_atom": -0.283, "structure_is_by_analogy": true}, {"formula": "Ca", "share_of_atoms": 0.071}], "energy_above_that_mixture_meV_per_atom": 55}, "structure": {"cell": {"a": 4.058, "b": 12.731, "c": 10.075}, "sites": [["Ca", "4c", 0, 0.0814, 0.25], ["La", "8f", 0, 0.3584, 0.0643], ["Pd", "4c", 0, 0.7699, 0.25]], "relaxed_in": "r²SCAN", "before_relaxation": {"source": "a calculated one from the Alexandria database", "space_group": "Cmcm", "cell": {"a": 4.139, "b": 12.695, "c": 9.675}, "sites": [["Ca", "4c", 0, 0.0698, 0.25], ["La", "8f", 0, 0.3588, 0.0577], ["Pd", "4c", 0, 0.7685, 0.25]]}}, "notes_on_the_results": {"notes": ["DFT reaches this structure both by itself and after a learned potential has taken the relaxation's first steps. No distortion of lower symmetry was looked for, except any that an order of spins or orbitals brings, so the crystal may be unstable against one.", "A rougher run with slight opposed spins ended close enough in energy to parallel spins that those may not be the lowest, so the kind of order isn't decided."]}, "run_times": {"relaxation_and_ground_state": ["The learned potential PET-MAD, first guess at the structure, which DFT may not use (8 atoms): 11 s on 4 vCPUs (AMD EPYC).", "r²SCAN single point, 9 runs (8 atoms): from 12 s (144 k-points, light settings) to 2.0 min (144 k-points, spin-polarised, light settings) on 4 vCPUs (Intel Xeon), summing to 7.6 min.", "r²SCAN single point, 3 runs (spin-polarised): from 22 s (16 atoms, 72 k-points, light settings) to 36 s (8 atoms, 384 k-points) on 16 vCPUs, summing to 87 s.", "r²SCAN relaxation, 4 runs (8 atoms): from 6 s (162 k-points, 2 steps) to 98 s (162 k-points, spin-polarised, 6 steps) on 16 vCPUs (Intel Xeon), summing to 2.4 min.", "r²SCAN single point with band energies (8 atoms, 384 k-points, bands at 160 k-points, spin-polarised): 95 s on 16 vCPUs (Intel Xeon).", "Together these used 2.0 vCPU-hours."]}}